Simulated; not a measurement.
{"formula": "LaPtAsO", "space_group": "P4/nmm", "property": "relaxed structure and formation energy", "method": {"name": "r²SCAN", "program": "our DFT code", "known_error": "On compounds other than oxides and halides in our tests, it missed measured formation enthalpies by 0.06 eV per atom and volumes by 1.6% on average. Its competing phases and elements may have used any of our builds. Put on one zero, their energies agreed within 0.13 meV per atom in nine of ten, but about one magnetic run in fifty ended in another state."}, "notes": ["A learned potential took the relaxation's first steps, and DFT finished it. No distortion of lower symmetry was looked for, except any that an order of spins or orbitals brings, so the crystal may be unstable against one.", "The values with spin–orbit coupling rest on a further run, with no atom moved. All the others leave it out. In our tests on six compounds, our DFT code and VASP differed by 0.01 eV per atom on average in the coupling's effect on the formation energy.", "The hull is built from a list of measured and predicted phases of these elements, in the same method. Most of those were relaxed by a learned potential and then loosely by DFT, which in a few left the potential's cell as it was.", "In our tests the cohesive energies of 22 transition metals missed by 0.4 eV per atom on average, and a compound carries its elements' errors in proportion.", "The states at the Fermi level are averaged over about 0.1 eV.", "The formation energy is relative to double hcp La, fcc Pt, black As (not its usual form) and O₂ molecules.", "Our list of phases has no other structure of this formula, so none was compared."], "structure": {"origin_choice": 2, "cell": {"a": 4.28, "c": 8.204}, "sites": [["La", "2c", 0.25, 0.25, 0.3629], ["Pt", "2a", 0.75, 0.25, 0], ["As", "2c", 0.25, 0.25, 0.8434], ["O", "2b", 0.75, 0.25, 0.5]], "relaxed_in": "r²SCAN", "before_relaxation": {"source": "a calculated one from the Alexandria database", "space_group": "P4/nmm", "origin_choice": 2, "cell": {"a": 4.294, "c": 8.252}, "sites": [["La", "2c", 0.25, 0.25, 0.3629], ["Pt", "2a", 0.75, 0.25, 0], ["As", "2c", 0.25, 0.25, 0.8405], ["O", "2b", 0.75, 0.25, 0.5]]}}, "values": {"formation_energy_eV_per_atom": -2.036, "energy_above_hull_meV_per_atom": 46, "cohesive_energy_eV_per_atom": 5.87, "band_gap_eV": 0.0, "states_at_fermi_level_per_eV_per_atom": 0.35, "unenhanced_sommerfeld_coefficient_mJ_per_K2_per_mol_of_atoms": 0.82, "density_g_per_cm3": 9.39, "volume_Å3_per_atom": 18.78, "magnetic_order": "none", "formation_energy_with_spin_orbit_eV_per_atom": -2.025, "band_gap_with_spin_orbit_eV": 0.0, "states_at_fermi_level_with_spin_orbit_per_eV_per_atom": 0.34, "dimensions_of_bonding": 3, "is_polar": false, "nearest_neighbours_Å": {"La–O": 2.42, "Pt–As": 2.5}, "neighbours": {"La": "4 O at 2.42 Å and 4 As at 3.47 Å [1 more As at 3.94 Å]", "Pt": "4 As at 2.50 Å and 4 Pt at 3.03 Å [PtAs₄ tetrahedron, angles 105 to 118°]", "As": "4 Pt at 2.50 Å and 4 La at 3.47 Å", "O": "4 La at 2.42 Å"}, "shortest_distances_of_other_pairs_Å": {"La–Pt": 3.67, "La–La": 3.77}, "lowest_mixture_of_other_formulas": [{"formula": "La2O3", "space_group": "P-3m1", "share_of_atoms": 0.417, "formation_energy_eV_per_atom": -3.683, "structure_is_from": "the Materials Project"}, {"formula": "PtAs2", "space_group": "Pa-3", "share_of_atoms": 0.269, "formation_energy_eV_per_atom": -0.592, "structure_is_from": "the Materials Project"}, {"formula": "LaPtAs", "space_group": "P6_3/mmc", "share_of_atoms": 0.173, "formation_energy_eV_per_atom": -1.473, "structure_is_by_analogy": true}, {"formula": "La2Pt8As", "space_group": "Amm2", "share_of_atoms": 0.141, "formation_energy_eV_per_atom": -0.944, "structure_is_by_analogy": true}], "energy_above_that_mixture_meV_per_atom": 46}, "notes_on_the_results": {"notes": ["Through its 4 As and 4 O, La shares faces with 4 La, edges with 4 La and 4 Pt, and corners with 4 La and 8 Pt. Through its 4 As, Pt shares edges with 4 La and 4 Pt, and corners with 8 La and 4 Pt (Pt–As–Pt 118°).", "No lower state came from starting with parallel or opposed spins."]}, "run_times": {"relaxation_and_ground_state": ["The learned potential PET-MAD, first guess at the structure, which DFT may not use (8 atoms): 10 s on 4 vCPUs (AMD EPYC).", "Our DFT code, r²SCAN single point, 9 runs: from 8 s (8 atoms, 192 k-points, light settings) to 17 s (16 atoms, 128 k-points, spin-polarised, light settings) on 4 vCPUs (AMD EPYC), summing to 1.8 min.", "Our DFT code, r²SCAN single point, 2 runs (16 atoms, 128 k-points, spin-polarised, light settings): 9 to 13 s each on 16 vCPUs (AMD EPYC).", "Our DFT code, r²SCAN relaxation (8 atoms, 294 k-points, 7 steps): 21 s on 4 vCPUs (AMD EPYC).", "Our DFT code, r²SCAN single point with band energies (8 atoms, 294 k-points, bands at 158 k-points): 17 s on 4 vCPUs (AMD EPYC).", "Our DFT code, r²SCAN single point with density of states (8 atoms, 128 k-points, 1,024-point k-mesh for the density of states): 17 s on 4 vCPUs (AMD EPYC).", "Our DFT code, r²SCAN+SOC single point with density of states (8 atoms, 128 k-points, 1,024-point k-mesh for the density of states): 17 s on 16 vCPUs (AMD EPYC).", "Together these used 22 vCPU-minutes."]}}